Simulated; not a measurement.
{"formula": "IrSb3", "space_group": "Im-3", "property": "relaxed structure and ground state", "method": {"name": "revTPSS", "program": "VASP 6.6.1", "in_general": "The crystal is relaxed with density functional theory in VASP, a plane-wave PAW code, using revTPSS, a meta-GGA functional, with spin. DFT starts from a learned potential's guess (PET-MAD or PET-OMat) where that lies near the starting structure, and from the starting structure too where the guess goes far. A few collinear magnetic orders are tried wherever a moment survives, and the relaxation keeps the starting symmetry unless such an order lowers it. All this is at 0 K, for perfectly ordered crystals, without zero-point energy, spin–orbit coupling, a Hubbard U or long-range dispersion forces. VASP gives the energies, forces and stresses, and our own optimiser moves the atoms and the cell, with the stress corrected for the finite cutoff.", "caveats": ["In our tests this functional took one or more elements, which it isn't run on, to energies that seem too low by over 0.1 eV per atom. A compound could do the same."]}, "values": {"volume_Å3_per_atom": 24.97, "density_g_per_cm3": 9.27, "formation_energy_eV_per_atom": -0.308, "band_gap_eV": 0.25, "least_direct_gap_eV": 0.25, "magnetic_order": "none"}, "structure": {"cell": {"a": 9.279}, "sites": [["Ir", "8c", 0.25, 0.25, 0.25], ["Sb", "24g", 0, 0.1543, 0.3404]], "relaxed_in": "revTPSS", "starting_structure": "a measured one from the Crystallography Open Database", "before_relaxation": {"space_group": "Im-3", "cell": {"a": 9.249}, "sites": [["Ir", "8c", 0.25, 0.25, 0.25], ["Sb", "24g", 0, 0.157, 0.343]]}}, "measured": ["Measured at an unlisted temperature: a = 9.249 Å (Kjekshus and Pedersen, Acta Crystallographica 14, 1065, 1961; COD 2310426). The relaxed volume is 1.0% larger. In the measured cell, the relaxed fractional coordinates put every atom within 0.04 Å of its measured place."], "notes_on_the_results": {"notes": ["Relaxed IrSb₃: space group Im-3, 16 atoms in the primitive cell, 24.97 Å³ per atom, 9.27 g/cm³", "Neighbours: Ir has 6 Sb at 2.62 Å [octahedron, angles 85 to 95°]. Sb has 2 Ir at 2.62 Å and 2 Sb at 2.86 and 2.96 Å.", "Formation energy: −0.308 eV per atom, from fcc Ir (space group Fm-3m) and rhombohedral Sb (space group R-3m).", "Magnetism: no moments survive from a start with parallel spins.", "Band gap (revTPSS): 0.25 eV, direct, at Γ."]}, "run_times": {"this_calculation": ["VASP, revTPSS single point, 2 runs (16 atoms): 7.2 min (4×4×4 k-mesh) and 17 min (3×3×3 k-mesh, spin-polarised, light settings) on 4 vCPUs (AMD EPYC).", "The learned potential PET-OMat, finite-difference Hessian to precondition DFT's relaxation, 2 runs (16 atoms): 10 to 13 s each on 4 vCPUs (AMD EPYC).", "VASP, revTPSS relaxation, 2 runs (16 atoms, 3 steps): 4.9 min (3×3×3 k-mesh) and 12 min (4×4×4 k-mesh) on 16 vCPUs (AMD EPYC).", "VASP, revTPSS single point with band energies (16 atoms, 4×4×4 k-mesh, bands at 27 k-points): 17 min on 16 vCPUs (AMD EPYC).", "Together these used 11 vCPU-hours."]}}